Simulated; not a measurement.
{"formula": "ScCoIr2B2", "space_group": "Cmmm", "property": "Mössbauer parameters", "of": {"nucleus": "193Ir"}, "method": {"name": "r²SCAN", "program": "dft", "known_error": "These runs use's own PAW data, which differ from the ground state's."}, "notes": ["Spin–orbit coupling is left out, which can move the gradients at and beside Ir. In our tests it moved some heavy elements' by next to nothing, and Bi's in Bi₂Se₃ by over half.", "The remaining notes are on the crystal's structure and ground state.", "r²SCAN puts the magnetic metals Cr, Fe and Co too low in energy beside many of their compounds, so one that has been made can seem unstable, most of all where that element is among its competing phases."], "structure": {"cell": {"a": 5.405, "b": 8.847, "c": 2.973}, "sites": [["Sc", "2a", 0, 0, 0], ["Co", "2c", 0.5, 0, 0.5], ["Ir", "4f", 0.25, 0.25, 0.5], ["B", "4i", 0, 0.3491, 0]], "relaxed_in": "r²SCAN", "starting_structure": "a calculated one, made by putting other elements into a structure from the Materials Project or the Crystallography Open Database and relaxing it with the learned potential PET-OMat"}, "values": {"sites": {"Ir": {"isomer_shift_mm_per_s": 0.22, "quadrupole_splitting_mm_per_s": 3.03, "Vzz_1e21_V_per_m2": 18.2, "asymmetry": 0.71, "Vzz_axis": "along c"}}}, "ground_state": {"method": "r²SCAN", "program": "dft", "energy_above_hull_meV_per_atom": 49, "magnetic_order": "none"}, "notes_on_the_results": {"notes": ["The parameters are for atoms at rest. Velocities are for the γ ray of 73 keV. The splitting has the sign of eQVzz, for the ground level's tabulated quadrupole moment Q of +751 mb (Stone, IAEA, INDC(NDS)-0833, 2021).", "By Löwdin's projections in the DFT code, Ir's d orbitals hold 7.87 electrons, and dxy + dx²−y² − (dxz + dyz)/2 − dz² is +0.12, with z along the axis of Vzz. These counts move charge from anions to cations, so they compare only between sites with like neighbours, and to about 0.03 electron. A positive imbalance makes Vzz more positive, but uneven p orbitals, which aren't counted, often outweigh it.", "The isomer shift is against Ir metal, from the density at the nucleus by a straight line that is fitted to the measured shifts of 7 sites. So few sites make the known error itself unsure, and five of them are complex ions, which we calculated in salts of our own choice."]}, "run_times": {"this_property": ["r²SCAN single point with electric field gradients (6 atoms, 5,376 k-points): 1.7 min on 4 vCPUs (Intel Xeon).", "r²SCAN single point with electric field gradients on a coarser k-mesh as a check (6 atoms, 2,592 k-points): 32 s on 4 vCPUs (Intel Xeon).", "r²SCAN single point (6 atoms, 1,200 k-points): 23 s on 4 vCPUs (AMD EPYC).", "Together these used 11 vCPU-minutes."]}}